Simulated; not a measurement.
{"formula": "Sr3CaO4", "space_group": "Cmmm", "property": "infrared spectrum", "method": {"name": "r²SCAN, from the harmonic vibrations at Γ and the Born charges", "program": "dft", "known_error": "In our tests of r²SCAN on 200 measured infrared and Raman lines of 41 crystals, half of the frequencies were within 1.6% and nine in ten within 7%, soft ones worst, but no intensity was compared with a measurement."}, "notes": ["By symmetry, the optical modes are 2Ag + 2B1g + B2g + B3g, seen in Raman spectra alone; 4B1u + 5B2u + 5B3u, seen in infrared spectra alone; and Au, seen in neither.", "The lines are at their harmonic, transverse frequencies. Stability away from Γ wasn't calculated. Intensities are areas, averaged over directions and for a mole of the formula as it's written. A relative one has the largest as 100, and is null where symmetry forbids the line. Brackets give the direction of the field that is absorbed. Only the main shares of the kinetic energy are given. A line with no motion named may still stretch bonds.", "The remaining notes are on the crystal's structure and ground state.", "The gap in r²SCAN is typically 20 to 30% too narrow, by our tests."], "caution": "Some of these results are doubtful; see the notes after them.", "values": {"infrared_active_lines": 14, "strongest_line_cm-1": 198, "its_intensity_km_per_mol": 1175, "total_intensity_km_per_mol": 5183, "highest_polar_longitudinal_frequency_cm-1": 496, "lines": [{"frequency_cm-1": 110, "symmetry": "B1u (∥ c)", "relative_intensity": 0, "raman_active": false, "kinetic_energy": "Sr 78%, Ca 18%"}, {"frequency_cm-1": 111, "symmetry": "B3u (∥ a)", "relative_intensity": 0, "raman_active": false, "kinetic_energy": "Sr 97%"}, {"frequency_cm-1": 118, "symmetry": "Au", "relative_intensity": null, "raman_active": false, "kinetic_energy": "Sr 100%"}, {"frequency_cm-1": 119, "symmetry": "B2u (∥ b)", "relative_intensity": 0, "raman_active": false, "kinetic_energy": "Sr 77%, Ca 23%"}, {"frequency_cm-1": 147, "symmetry": "B3u (∥ a)", "relative_intensity": 0, "raman_active": false, "kinetic_energy": "Sr 72%, Ca 23%"}, {"frequency_cm-1": 152, "symmetry": "B1u (∥ c)", "relative_intensity": 0, "raman_active": false, "kinetic_energy": "Ca 67%, Sr 31%"}, {"frequency_cm-1": 190, "symmetry": "B2u (∥ b)", "relative_intensity": 77, "raman_active": false, "kinetic_energy": "O 50%, Sr 29%, Ca 22%", "motion": "stretches Ca–O and Sr–O"}, {"frequency_cm-1": 196, "symmetry": "B1u (∥ c)", "relative_intensity": 99, "raman_active": false, "kinetic_energy": "O 85%", "motion": "stretches Sr–O and Ca–O"}, {"frequency_cm-1": 198, "symmetry": "B3u (∥ a)", "relative_intensity": 100, "raman_active": false, "kinetic_energy": "O 84%", "motion": "stretches Sr–O and Ca–O"}, {"frequency_cm-1": 226, "symmetry": "B2u (∥ b)", "relative_intensity": 51, "raman_active": false, "kinetic_energy": "Sr 64%, O 34%"}, {"frequency_cm-1": 241, "symmetry": "Ag", "relative_intensity": null, "raman_active": true, "kinetic_energy": "O 100%"}, {"frequency_cm-1": 245, "symmetry": "B2g", "relative_intensity": null, "raman_active": true, "kinetic_energy": "O 100%"}, {"frequency_cm-1": 256, "symmetry": "B2u (∥ b)", "relative_intensity": 4, "raman_active": false, "kinetic_energy": "Sr 58%, Ca 33%"}, {"frequency_cm-1": 264, "symmetry": "B3u (∥ a)", "relative_intensity": 16, "raman_active": false, "kinetic_energy": "O 47%, Sr 26%, Ca 26%", "motion": "stretches Sr–O"}, {"frequency_cm-1": 277, "symmetry": "B1u (∥ c)", "relative_intensity": 46, "raman_active": false, "kinetic_energy": "O 92%", "motion": "stretches Sr–O"}, {"frequency_cm-1": 288, "symmetry": "B3u (∥ a)", "relative_intensity": 32, "raman_active": false, "kinetic_energy": "O 45%, Ca 33%, Sr 22%"}, {"frequency_cm-1": 315, "symmetry": "B3g", "relative_intensity": null, "raman_active": true, "kinetic_energy": "O 100%", "motion": "stretches Sr–O"}, {"frequency_cm-1": 320, "symmetry": "B1g", "relative_intensity": null, "raman_active": true, "kinetic_energy": "O 100%", "motion": "stretches Sr–O"}, {"frequency_cm-1": 354, "symmetry": "B2u (∥ b)", "relative_intensity": 16, "raman_active": false, "kinetic_energy": "O 88%", "motion": "stretches Sr–O"}, {"frequency_cm-1": 422, "symmetry": "Ag", "relative_intensity": null, "raman_active": true, "kinetic_energy": "O 100%"}, {"frequency_cm-1": 464, "symmetry": "B1g", "relative_intensity": null, "raman_active": true, "kinetic_energy": "O 100%", "motion": "stretches Sr–O"}]}, "structure": {"cell": {"a": 7.181, "b": 10.146, "c": 3.587}, "sites": [["Sr", "2a", 0, 0, 0], ["Sr", "4f", 0.25, 0.25, 0.5], ["Ca", "2b", 0.5, 0, 0], ["O", "4h", 0.2589, 0, 0.5], ["O", "4i", 0, 0.2551, 0]], "relaxed_in": "r²SCAN", "starting_structure": "a calculated one from the Alexandria database"}, "ground_state": {"method": "r²SCAN", "program": "dft", "energy_above_hull_meV_per_atom": 27, "magnetic_order": "none"}, "notes_on_the_results": {"notes": ["The second strongest line, at 196 cm⁻¹, is 99% as strong as the strongest, so a small error could make them change places.", "The Born charges, as means over directions and each element's atoms, are 2.42 for Sr, 2.34 for Ca and −2.40 for O.", "The remaining notes are on the crystal's structure and ground state.", "Learned potentials relaxed some other structures of this formula and put them higher, and DFT didn't calculate them, so one may still be lower."]}, "run_times": {"this_property": ["r²SCAN DFPT Γ-point phonons, permittivity and Born charges with their ground state (8 atoms, 80 k-points, further k-points of its own for the field's response): 9 s on 16 vCPUs (AMD EPYC)."]}}